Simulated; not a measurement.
{"title": "On amorphous AlOF, one Al atom takes 1 PMe₃", "sort": "ligand addition", "process": "A model of a step in thermal atomic layer etching. Materials and reagents are varied systematically, so this pair needn't be a known or workable etch.", "surface": "amorphous AlOF. The reacting atom is one of the top Al atoms, chosen for its bonds to F. As prepared it has 4 F and 2 O as neighbours, of which 1 F is terminal. But the starting surface here is a rebuilt form that a search found, 0.21 eV below the prepared one in r²SCAN+rVV10, in which the Al atom has 4 F and 2 O as neighbours. An O and an F have also traded sites about 5 Å from that atom, which gives 0.05 eV of that gain.", "notation": "Each energy is that of its equation's right side less the left, so it's negative where energy is released. What isn't in square brackets is a gas. PMe₃ is trimethylphosphine.", "series": [{"series": "On fluorides and fluorinated surfaces, a metal atom takes 1 PMe₃", "what_changes": "the surface", "here": "amorphous AlOF"}, {"series": "On amorphous AlOF, one Al atom takes 1 of a neutral base", "what_changes": "the ligand", "here": "PMe₃"}, {"series": "On amorphous AlOF, one Al atom takes one PMe₃ after another", "what_changes": "their number", "here": 1}], "method": {"slab": "The slab is the lowest of 16 melts that were quenched within about 25 ps by the learned potential PET-MAD with D3(BJ). Both its sides were relaxed in r²SCAN+rVV10 before its lowest atoms were held. For this record DFT relaxed all but the 50 held atoms of the slab's 108 (Al₃₆O₃₆F₃₆), in a periodic cell of 11.80 by 11.80 Å at 90° (1.39 nm²) that is 30 Å high.", "dft": "Plane-wave PAW DFT in our DFT code, with a cutoff of 570 eV (around which the plane waves fade out), the Γ point alone, Gaussian smearing of 0.02 eV and a dipole correction. Each gas is one molecule in a box, at the same cutoff. Structures were converged on r²SCAN+rVV10's own forces, to 0.03 eV/Å unless a doubt says otherwise, by our optimiser, in which a learned potential only chooses the next point. Each energy is then a single point with a search for lower electronic states, magnetic ones included. The values in HSE06-D3(BJ), rev-vdW-DF2, RPBE and ωB97M-V are such single points on r²SCAN+rVV10's structures, and not those methods' own minima or saddles. RPBE has no dispersion term, so can put a state that dispersion binds, as it does a large adsorbed molecule, far too high.", "search": "Each changed surface was searched with the potential PET-MAD-S 1.6, learned from r²SCAN without spin, with D3(BJ) added, in 432 to 672 relaxations from random starts, short hot dynamics, ligands placed anew and hops of anions. Only forms in which every ligand is whole and bonded to the reacting atom, and no other metal atom has moved by over 1.6 Å, were counted. Those counts include a deeper search, from new starts and with more moves of anions, for the starting surface, the surface with 1 PMe₃ on its Al atom and the surface without its Al atom and 3 F. The prepared surface stays the start unless DFT puts another form over 0.1 eV lower. A further search began from a form of the state before that DFT had relaxed. The vacancy was also searched without the limit on moves. More starts were then made from these states' forms and their relatives' (with other ligands, or more or fewer, on this slab or a like one), and most were first relaxed and ranked with a second learned potential. Such a start led DFT to the given form of [the starting surface], [the surface without its Al atom and 3 F] and [the surface without its Al atom and 3 F, with its other metal atoms free to change sites]. This record's counts and times leave out that ranking, and the starts that weren't kept. Molecules' shapes and spins were searched with the learned potential OrbMol-v2. DFT relaxed the lowest one or few of each, and its own lowest is given. A lower form may exist."}, "known_errors": ["This sort of step hasn't been checked against measurements on surfaces.", "A search with twice the effort and another seed led DFT to a form of one of the changed surfaces over 0.1 eV lower in 11 of 46 repeated cases (by up to 1.33 eV). Those repeats were made without any deeper search. On halides, slabs with 1.5 to 2.1 times the atoms changed 12 cases' energies by 0.076 eV on average (2.1% of their mean size), and by at most 0.22. VASP, on the same structures and where it found the same total moments, changed 26 cases' energies by 0.035 eV on average (1.3% of their mean size), and by at most 0.18. A finer k-mesh changed 24 cases' energies by 0.007 eV on average (0.2% of their mean size), and by at most 0.08.", "With two or more ligands on the atom, one search alone can miss a far lower form. ", "Molecules and crystals passed our check of the changes between like cases, against measured or tabulated enthalpies, which include the vibrations that these energies lack. r²SCAN+rVV10's mean errors, with their shares of the enthalpies' mean size, were 0.17 eV (5%) for 19 sublimations of halides, 0.10 eV (9%) for 13 gaseous dimers and adducts, 0.31 eV (33%) for 9 gas reactions that each exchange two to four F for Cl (half of it from InF₃ alone) and 0.33 eV (35%) for 4 reactions that form gaseous acetylacetonates. In the first two groups its values mostly lie above the enthalpies. On r²SCAN+rVV10's structures the four shares were 4, 8, 50 and 52% in HSE06-D3(BJ); 11, 10, 39 and 46% in rev-vdW-DF2; 43, 42, 41 and 53% in RPBE; 4, 5, 35 and 24% in ωB97M-V.", "Energies are electronic ones, extrapolated to no smearing, with no zero-point, thermal or entropy terms and no spin–orbit coupling. They hold for this slab and coverage, and the slab's size wasn't varied for this case.", "These are differences between minima. No barrier was calculated, nor any decomposition of the ligands, and each gas is the one written molecule, though some would condense or form larger ones."], "doubts": ["An amorphous surface has many unlike sites, and this is one site of one small model."], "values": [{"quantity": "energy to take up the last ligand", "definition": "[the starting surface] + PMe₃ → [the surface with 1 PMe₃ on its Al atom]", "eV": {"r²SCAN+rVV10": -0.95, "HSE06-D3(BJ)": -1.04, "rev-vdW-DF2": -0.77, "RPBE": 0.05, "ωB97M-V": -0.83}, "agreement": "The 4 methods with dispersion agree on the sign, and span 0.27 eV, or 28% of r²SCAN+rVV10's value. RPBE, without dispersion, has the opposite sign to r²SCAN+rVV10."}, {"quantity": "energy for the atom to leave with its ligands", "definition": "[the surface with 1 PMe₃ on its Al atom] → [the surface without its Al atom and 3 F] + AlF₃(PMe₃)", "eV": {"r²SCAN+rVV10": 4.84, "HSE06-D3(BJ)": 4.61, "rev-vdW-DF2": 3.85, "RPBE": 1.43, "ωB97M-V": 4.71}, "agreement": "The 4 methods with dispersion agree on the sign, and span 0.99 eV, or 20% of r²SCAN+rVV10's value. RPBE, without dispersion, has the same sign as r²SCAN+rVV10."}, {"quantity": "energy for the atom to leave as its plain halide", "definition": "[the starting surface] → [the surface without its Al atom and 3 F] + AlF₃", "eV": {"r²SCAN+rVV10": 5.57, "HSE06-D3(BJ)": 5.24, "rev-vdW-DF2": 4.59, "RPBE": 2.79, "ωB97M-V": 5.41}, "agreement": "The 4 methods with dispersion agree on the sign, and span 0.98 eV, or 18% of r²SCAN+rVV10's value. RPBE, without dispersion, has the same sign as r²SCAN+rVV10."}, {"quantity": "energy of the whole removal from this site", "definition": "[the starting surface] + PMe₃ → [the surface without its Al atom and 3 F] + AlF₃(PMe₃)", "eV": {"r²SCAN+rVV10": 3.89, "HSE06-D3(BJ)": 3.57, "rev-vdW-DF2": 3.08, "RPBE": 1.48, "ωB97M-V": 3.88}, "agreement": "The 4 methods with dispersion agree on the sign, and span 0.81 eV, or 21% of r²SCAN+rVV10's value. RPBE, without dispersion, has the same sign as r²SCAN+rVV10."}, {"quantity": "energy of the vacancy's healing", "definition": "[the surface without its Al atom and 3 F] → [the surface without its Al atom and 3 F, with its other metal atoms free to change sites]", "eV": {"HSE06-D3(BJ)": -0.72, "rev-vdW-DF2": -0.57, "RPBE": -0.14, "ωB97M-V": -0.73}}], "notes": ["In the search for the surface with 1 PMe₃ on its Al atom, the learned potential met a form 0.87 eV below its own lowest, in which a ligand was no longer bonded to the reacting atom, and which DFT didn't calculate. That form was passed over, so the state may be metastable.", "With 1 PMe₃, 1 of the surface's own O has changed site. That state's energy includes this, on which the methods can differ much.", "Around the vacancy, 1 of the surface's own O has changed site. That state's energy includes this, on which the methods can differ much.", "The energies of leaving and removal are to the vacancy at the atom's own site. Adding the energy of healing gives them once its neighbours have moved."], "states": {"about": "All of these are r²SCAN+rVV10's, unless a key names another method. An atom's number is its place in the cell, and a bonded neighbour is any atom within about 1.3 times the sum of the covalent radii. A slab's gap and edges are those of the whole thin slab at its k-points, surface states and underside included, so they aren't the material's own. Where a molecule has no bound empty level, its LUMO is a state of its box. The dipole is the whole cell's, and is positive where its positive end is on top. Numbers differ from state to state. Positions are those of the reacting atom, its ligands and their bonded neighbours, or of the atoms around a vacancy, with the vacuum along +z.", "each": [{"state": "the starting surface", "formula": "Al₃₆O₃₆F₃₆", "other_starts_relaxed_by_dft_lie_higher_by_eV": [0.05, 0.17, 0.21], "bonded_neighbours_Å": {"Al1": "F51 1.67, F59 1.93, F38 1.97, F57 2.10, O92 1.83, O83 1.92"}, "bonds_that_tie_it_to_the_surface_Å": {"Al1": [1.83, 1.92, 1.93, 1.97, 2.1]}, "bader_charges_e": {"Al1": 2.63}, "gap_eV": {"r²SCAN+rVV10": 4.72, "HSE06-D3(BJ)": 5.81}, "band_edges_from_the_vacuum_eV": {"r²SCAN+rVV10": {"highest_filled": -8.17, "lowest_empty": -3.46}, "HSE06-D3(BJ)": {"highest_filled": -9.03, "lowest_empty": -3.23}}, "dipole_e_Å": -0.18, "positions_Å": "Al1 8.30 4.44 13.32; F38 10.25 4.76 13.24; F51 8.59 3.05 14.20; F57 8.59 6.01 14.68; F59 6.50 4.71 13.95; O83 7.48 3.70 11.75; O92 8.21 5.95 12.31"}, {"state": "the surface with 1 PMe₃ on its Al atom", "formula": "Al₃₆PC₃H₉O₃₆F₃₆", "other_starts_relaxed_by_dft_lie_higher_by_eV": [0.12, 0.16, 0.16, 0.42], "bonded_neighbours_Å": {"Al1": "O92 1.79, O83 1.92, F59 1.92, F51 1.93, F57 2.00, P109 2.48"}, "bonds_that_tie_it_to_the_surface_Å": {"Al1": [1.79, 1.92, 1.92, 1.93, 2.0]}, "ligands'_bonds_to_metal_atoms_Å": ["PMe₃: P109–Al1 2.48"], "rise_from_its_starting_place_Å": 0.05, "bader_charges_e": {"Al1": 2.56, "P109": 1.54, "sum over the ligands": 0.14}, "gap_eV": {"r²SCAN+rVV10": 4.73, "HSE06-D3(BJ)": 5.84}, "band_edges_from_the_vacuum_eV": {"r²SCAN+rVV10": {"highest_filled": -7.32, "lowest_empty": -2.59}, "HSE06-D3(BJ)": {"highest_filled": -8.18, "lowest_empty": -2.34}}, "dipole_e_Å": 0.48, "positions_Å": "Al1 8.28 4.55 13.37; F51 10.19 4.68 13.18; F57 8.62 6.06 14.63; F59 6.47 4.67 14.00; O83 7.52 3.68 11.84; O92 8.14 5.99 12.30; P109 8.74 3.28 15.45; C110 7.87 1.74 15.87; C111 8.30 4.37 16.84; C112 10.50 2.92 15.70; H113 6.84 1.77 15.53; H114 7.89 1.60 16.96; H115 8.40 0.89 15.44; H116 8.47 3.83 17.77; H117 7.26 4.66 16.77; H118 8.91 5.27 16.81; H119 11.06 3.85 15.67; H120 10.65 2.45 16.67; H121 10.88 2.26 14.92"}, {"state": "PMe₃", "formula": "PC₃H₉", "bader_charges_e": {"P1": 1.6}}, {"state": "the surface without its Al atom and 3 F", "formula": "Al₃₅O₃₆F₃₃", "other_starts_relaxed_by_dft_lie_higher_by_eV": [0.07, 0.2, 0.29, 0.48], "bonded_neighbours_Å": {"F53": "Al2 1.87, Al7 2.02, Al22 2.11", "F55": "Al20 1.65", "O79": "Al6 1.68, Al22 1.73", "F37": "Al30 1.81, Al2 2.04", "Al22": "O79 1.73, O78 1.76, O81 1.82, O70 1.88, F53 2.11", "Al2": "O77 1.79, O100 1.83, O98 1.85, F53 1.87, F37 2.04", "Al30": "O94 1.76, O83 1.76, F37 1.81, F41 1.97, F54 2.11", "Al7": "O77 1.74, O97 1.76, O70 1.77, O83 1.82, F53 2.02"}, "gap_eV": {"r²SCAN+rVV10": 4.29, "HSE06-D3(BJ)": 5.41}, "dipole_e_Å": -0.19, "positions_Å": "Al2 20.20 7.27 13.61; Al7 21.09 7.03 10.95; Al22 18.78 5.18 10.91; Al30 23.31 5.81 12.74; F37 21.96 6.26 13.87; F53 20.14 5.91 12.34; F55 18.23 4.63 14.16; O79 19.24 3.65 11.57"}, {"state": "AlF₃(PMe₃)", "formula": "AlPC₃H₉F₃", "bonded_neighbours_Å": {"Al1": "F3 1.66, F4 1.66, F2 1.66, P5 2.42"}, "bader_charges_e": {"Al1": 2.56, "F2": -0.89, "F3": -0.89, "F4": -0.89, "P5": 1.58}, "homo_lumo_gap_eV": {"r²SCAN+rVV10": 7.04, "HSE06-D3(BJ)": 7.3}, "positions_Å": "Al1 8.47 10.64 9.59; F2 6.98 10.59 10.33; F3 8.64 11.78 8.39; F4 9.78 10.44 10.59; P5 8.47 8.58 8.34; C6 7.20 8.53 7.04; C7 8.15 7.12 9.37; C8 10.03 8.24 7.49; H9 6.22 8.66 7.50; H10 7.23 7.59 6.49; H11 7.36 9.36 6.35; H12 8.15 6.21 8.77; H13 7.19 7.23 9.86; H14 8.92 7.05 10.13; H15 10.84 8.20 8.22; H16 9.99 7.30 6.94; H17 10.25 9.06 6.80"}, {"state": "AlF₃", "formula": "AlF₃", "bonded_neighbours_Å": {"Al1": "F4 1.63, F3 1.63, F2 1.63"}, "bader_charges_e": {"Al1": 2.6, "F4": -0.87}}, {"state": "the surface without its Al atom and 3 F, with its other metal atoms free to change sites", "formula": "Al₃₅O₃₆F₃₃", "other_starts_relaxed_by_dft_lie_higher_by_eV": [0.17, 0.2, 0.35, 0.63, 0.95, 1.04], "bonded_neighbours_Å": {"Al34": "F50 1.65, O79 1.75, O88 1.78, O98 1.83", "F50": "Al34 1.65", "O88": "Al34 1.78, Al7 1.92, Al2 2.00, Al22 2.03", "O79": "Al34 1.75, Al6 1.76, Al22 1.91", "Al2": "O77 1.76, O98 1.86, O88 2.00, F54 1.80, F37 1.88", "F37": "Al30 1.85, Al2 1.88", "Al20": "F40 1.66, O81 1.78, O86 1.79, O98 1.84", "Al30": "O83 1.74, O94 1.74, F37 1.85, F41 1.93, F55 2.10"}, "gap_eV": {"r²SCAN+rVV10": 4.68, "HSE06-D3(BJ)": 5.76}, "dipole_e_Å": -0.18}]}, "run_times": ["r²SCAN+rVV10 relaxation in our DFT code, with the learned potential PET-MAD choosing the steps, 21 runs (104 to 121 atoms): 40 to 246 s each on 16 vCPUs (AMD EPYC, AMD EPYC 9755, Intel Xeon, Intel Xeon 6975P-C).", "r²SCAN+rVV10 single point in our DFT code, with a search for lower electronic states, 21 runs (104 to 121 atoms): 45 to 262 s each on 16 vCPUs (AMD EPYC, AMD EPYC 9755, Intel Xeon, Intel Xeon 6975P-C).", "search for low forms with the learned potential PET-MAD and D3(BJ), 9 runs (104 to 121 atoms): 757 to 4,035 s each on 16 vCPUs (AMD EPYC, Intel Xeon).", "search for low forms with the learned potential PET-MAD and D3(BJ) (108 atoms): 3,454 s on 32 vCPUs (AMD EPYC).", "rev-vdW-DF2 single point in our DFT code, with a search for lower electronic states, 4 runs (104 to 121 atoms): 74 to 108 s each on 16 vCPUs (AMD EPYC 9755, Intel Xeon).", "RPBE single point in our DFT code, with a search for lower electronic states, 4 runs (104 to 121 atoms): 34 to 44 s each on 16 vCPUs (AMD EPYC, AMD EPYC 9755).", "HSE06-D3(BJ) single point in our DFT code, with a search for lower electronic states, 3 runs (104 to 108 atoms): 12 to 19 s each on one H100.", "ωB97M-V single point in our DFT code, with a search for lower electronic states, 3 runs (104 to 108 atoms): 28 to 35 s each on one H100.", "HSE06-D3(BJ) single point in our DFT code, with a search for lower electronic states (121 atoms): 680 s on 16 vCPUs (Intel Xeon).", "ωB97M-V single point in our DFT code, with a search for lower electronic states (121 atoms): 681 s on 16 vCPUs (AMD EPYC).", "search for a molecule's low forms with the learned potential OrbMol-v2, 3 runs (4 to 17 atoms): 17 to 47 s each on 8 vCPUs (AMD EPYC).", "r²SCAN+rVV10 relaxation of a molecule in our DFT code, with the learned potential OrbMol-v2 choosing the steps, 3 runs (4 to 17 atoms): 13 to 58 s each on 16 vCPUs (AMD EPYC).", "r²SCAN+rVV10 single point of a molecule in our DFT code, with a search for lower electronic states, 3 runs (4 to 17 atoms): 29 to 59 s each on 8 vCPUs (AMD EPYC).", "rev-vdW-DF2 single point of a molecule in our DFT code, with a search for lower electronic states, 3 runs (4 to 17 atoms): 18 to 78 s each on 8 vCPUs (AMD EPYC).", "RPBE single point of a molecule in our DFT code, with a search for lower electronic states, 3 runs (4 to 17 atoms): 10 to 36 s each on 8 vCPUs (AMD EPYC).", "HSE06-D3(BJ) single point of a molecule in our DFT code, with a search for lower electronic states, 2 runs (4 to 13 atoms): 20 to 32 s each on 8 vCPUs (AMD EPYC).", "ωB97M-V single point of a molecule in our DFT code, with a search for lower electronic states, 2 runs (4 to 13 atoms): 63 to 83 s each on 8 vCPUs (AMD EPYC).", "HSE06-D3(BJ) single point of a molecule in our DFT code, with a search for lower electronic states (17 atoms): 13 s on one H200.", "ωB97M-V single point of a molecule in our DFT code, with a search for lower electronic states (17 atoms): 24 s on one H200."]}